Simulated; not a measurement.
{"formula": "Ca2Ir2Zn3Al", "space_group": "Cm", "property": "Mössbauer parameters", "of": {"nucleus": "193Ir"}, "method": {"name": "r²SCAN", "program": "dft", "known_error": "These runs use's own PAW data, which differ from the ground state's."}, "notes": ["Spin–orbit coupling is left out, which can move the gradients at and beside Ir. In our tests it moved some heavy elements' by next to nothing, and Bi's in Bi₂Se₃ by over half.", "Where the asymmetry is near 1, the signs and Vzz's axis say little."], "caution": "Some of these results are doubtful; see the notes after them.", "values": {"sites": {"Ir1": {"isomer_shift_mm_per_s": 1.17, "quadrupole_splitting_mm_per_s": 0.37, "Vzz_1e21_V_per_m2": 2.18, "asymmetry": 0.78, "Vzz_axis": "at 66° to its shortest bond (to Al)"}, "Ir2": {"isomer_shift_mm_per_s": 1.16, "quadrupole_splitting_mm_per_s": 0.59, "Vzz_1e21_V_per_m2": 3.45, "asymmetry": 0.82, "Vzz_axis": "along b"}}, "mean_isomer_shift_mm_per_s": 1.16}, "structure": {"cell": {"a": 10.495, "b": 4.102, "c": 7.185, "beta": 90.43}, "sites": [["Ca", "2a", 0, 0, 0], ["Ca", "2a", 0.1184, 0, 0.5045], ["Ir", "2a", 0.2766, 0, 0.0088], ["Ir", "2a", 0.8341, 0, 0.5068], ["Zn", "2a", 0.398, 0, 0.6961], ["Zn", "2a", 0.4016, 0, 0.3171], ["Zn", "2a", 0.7133, 0, 0.8112], ["Al", "2a", 0.7324, 0, 0.1946]], "relaxed_in": "r²SCAN", "starting_structure": "a calculated one from the Open Quantum Materials Database"}, "ground_state": {"method": "r²SCAN", "program": "dft", "energy_above_hull_meV_per_atom": 100, "magnetic_order": "none"}, "notes_on_the_results": {"notes": ["The parameters are for atoms at rest. Velocities are for the γ ray of 73 keV. The splitting has the sign of eQVzz, for the ground level's tabulated quadrupole moment Q of +751 mb (Stone, IAEA, INDC(NDS)-0833, 2021). A site's number counts its element's sites in the structure's order.", "At Ir2, a coarser mesh of k-points changes the quadrupole splitting by 0.03 mm/s.", "By Löwdin's projections in the DFT code, Ir1's d orbitals hold 8.49 electrons, and dxy + dx²−y² − (dxz + dyz)/2 − dz² is −0.03, with z along the axis of Vzz; Ir2's d orbitals hold 8.56 electrons, and dxy + dx²−y² − (dxz + dyz)/2 − dz² is −0.03, with z along the axis of Vzz. These counts move charge from anions to cations, so they compare only between sites with like neighbours, and to about 0.03 electron. A positive imbalance makes Vzz more positive, but uneven p orbitals, which aren't counted, often outweigh it.", "The isomer shift is against Ir metal, from the density at the nucleus by a straight line that is fitted to the measured shifts of 7 sites. So few sites make the known error itself unsure, and five of them are complex ions, which we calculated in salts of our own choice."]}, "run_times": {"this_property": ["r²SCAN single point with electric field gradients (8 atoms, 2,560 k-points): 2.0 min on 16 vCPUs (Intel Xeon).", "r²SCAN single point with electric field gradients on a coarser k-mesh as a check (8 atoms, 1,296 k-points): 2.4 min on 4 vCPUs (Intel Xeon).", "r²SCAN single point (8 atoms, 576 k-points): 15 s on 16 vCPUs (AMD EPYC).", "Together these used 46 vCPU-minutes."]}}